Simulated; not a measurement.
{"series": "Scattering at TiSi2(001), with adsorbed oxygen", "what_changes": "its amount", "about": "These values are gathered from the members' own records, and the series may have further members that aren't given here. A pair of members is compared in the methods that have both. The methods disagree on it if two put it in opposite orders, each by more than any stated margin, and it's otherwise too close to tell if one is within that margin. Signs are counted likewise. A percentage is null where the mean size is within the margin. Agreement between methods doesn't show that they're right.", "quantities": [{"quantity": "drift_lost", "methods_and_checks": ["Plane-wave PAW DFT in the DFT code gave the probabilities with which the face reflects each Bloch state at the Fermi level of a half-infinite crystal into each other one. Boltzmann's equation then gave what that costs a current along the face, with the crystal's own band velocities and one mean free path for all states. Nothing is fitted. Structures were relaxed in r²SCAN (with rVV10 under a sheet), in cells about 1 nm wide, but for steps and ordered layers. A learned potential first relaxed any defects and roughness, and annealed or melted any cover that was laid at random, which may have ordered. All methods share those structures. Faces and their endings were chosen by their geometry, and not by their energies. drift_lost is 0 for a face that keeps every electron's velocity along it, and 1 for a diffuse one, and it passes 1 where electrons are turned back. One minus it is the specularity that gives a thick film the same resistivity under Fuchs' boundary condition on this crystal's own Fermi surface. That isn't the one that the free-electron formula would fit, nor the share that keeps its wavevector. The added resistivity times the thickness is for one such face on a film that is much thicker than the mean free path, and doesn't depend on that path. Both are means over the current's directions in the face, unless one is named. A point defect's cross-section is the rise in drift_lost over the flat bare face's, times the area for each defect. The atoms are frozen. Left out are roughness on scales beyond the cell, any conduction by surface states or by a covering layer itself, collisions while an electron lingers at the face, and a thin film's own quantised bands. This method missed its lab check. The main method differed from 14 measured rises in resistivity of thin single-crystal films, of 6 elemental metals, by a factor of 1.8 on average (all too low), with a guessed roughness or cover and the other face diffuse. In the one magnet it was over fourfold too low. It differed from 12 measured effects of covering or roughening a face by a factor of 2.0 on average, and on differences between one metal's covers did hardly better than predicting none. Nearly all of those measurements are from one laboratory. No compound has a firm check. Earlier calculations of scattering at faces missed too. For adsorbates in eight small cells, a cutoff of 570 eV, a thicker slab and a denser self-consistent mesh each moved drift_lost by at most 1.5%, four times the summed k-points by at most 3% (but one bare face's by 7%), and a deeper and finer relaxation by at most 6%. Cells 1.5 times as wide moved it by at most 3% for four rough faces and by +13% for an oxidised one, and raised four lone adsorbates' cross-sections by 0 to 23%. A smearing of 0.2 eV can itself change a face's reflections. Quantum wave packets, in tight-binding models fitted to DFT, were run on wide unrelaxed films 4 to 10 nm thick, with a lifetime of 15 fs. Their rise over the bulk's resistivity was the following multiple of this model's for the same finite film: 1.07 to 1.4 for rough Cu(111) and Cu(100), 1.4 to 1.6 for rough Rh(111), 1.6 to 2.4 for rough Mo(100), 0.8 to 0.9 for flat Cu(111), 1.2 to 1.3 for flat Rh(111), and 1.6 to 1.9 for flat Mo(100). On flat Cu(100) they gave a rise of 2 to 4%, where this model gives under 0.5%."], "members": [{"member": "flat and bare", "note": "In this cell the flat bare face is reconstructed, with its outermost atoms 0.16 Å rms off the crystal's period. It may differ in another cell or when warm.", "r²SCAN": 0.263, "PBEsol": 0.246, "LAK": 0.267}, {"member": "one adsorbed O in the cell", "note": "It has one in each 157 Å². In this cell the flat bare face is reconstructed, with its outermost atoms 0.16 Å rms off the crystal's period. It may differ in another cell or when warm.", "r²SCAN": 0.562, "PBEsol": 0.536, "LAK": 0.573}, {"member": "about 4 O atoms on each nm², laid at random and annealed", "note": "In this cell the flat bare face is reconstructed, with its outermost atoms 0.16 Å rms off the crystal's period. It may differ in another cell or when warm.", "r²SCAN": 0.748, "PBEsol": 0.747, "LAK": 0.751}, {"member": "about 8 O atoms on each nm², laid at random and annealed", "note": "In this cell the flat bare face is reconstructed, with its outermost atoms 0.16 Å rms off the crystal's period. It may differ in another cell or when warm.", "r²SCAN": 0.809, "PBEsol": 0.803, "LAK": 0.811}, {"member": "about 16 O atoms on each nm², laid at random and annealed", "note": "In this cell the flat bare face is reconstructed, with its outermost atoms 0.16 Å rms off the crystal's period. It may differ in another cell or when warm. Its two samples' drift_lost differs by 0.08.", "r²SCAN": 0.709, "PBEsol": 0.713, "LAK": 0.714}], "agreement": {"margin": 0.02, "all methods": {"on_each_member's_sign": {"agree": 5, "disagree": 0}, "on_each_pair's_order": {"agree": 10, "disagree": 0}}, "PBEsol against r²SCAN": {"on_each_member's_sign": {"agree": 5, "disagree": 0}, "on_each_pair's_order": {"agree": 10, "disagree": 0}, "mean_difference": -0.0092, "mean_absolute_difference_as_percent_of_the_mean_size": 1.7, "mean_absolute_difference_in_changes_between_members_as_percent_of_their_mean_size": 5.9}, "LAK against r²SCAN": {"on_each_member's_sign": {"agree": 5, "disagree": 0}, "on_each_pair's_order": {"agree": 10, "disagree": 0}, "mean_difference": 0.005, "mean_absolute_difference_as_percent_of_the_mean_size": 0.8, "mean_absolute_difference_in_changes_between_members_as_percent_of_their_mean_size": 1.6}}}]}